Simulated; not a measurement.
{"subject": "Diffusion of Al in place of Si, with one Si vacancy, along the coincidence interface of C54 TiSi2(001) with Ta-terminated WC-type TaN(0001)", "series": ["Vacancies, alone or with a guest, diffusing along the coincidence interface of C54 TiSi2(001) with Ta-terminated WC-type TaN(0001), in which the moving element changes", "Diffusion of Al in place of Si, with one Si vacancy, along interfaces of TiSi2 (C54), in which the liner or cap changes"], "method": "Plane-wave PAW r²SCAN, at a cutoff of 510 eV, with no spin–orbit coupling, zero-point energy, tunnelling or entropy. The periodic cell has 259 sites and one defect, 12.6 Å from its images. Its size is fixed, as are the atoms at its second interface, 13.0 Å away through the TiSi2 and 11.2 Å on the other side. The perfect crystal's cell has 96 sites, and meshes that are about as dense. A learned potential proposed the defect's forms and the hops between them, some of several atoms at once, from 4.5 Å into the TiSi2, where heights are negative, to 1.0 Å beyond the interface. The guest wasn't tried on the sites of the TaN or inside that, where it may lie lower. An optimiser of ours then relaxed on r²SCAN's forces the forms that might be lowest, and the forms and saddles of the lowest routes, aiming at 0.03 eV/Å, on 4 k-points and with a Gaussian smearing of 0.25 eV. Those runs had no spin. It passed by those of the host's hops that the potential, corrected by the case's DFT results, put about 0.3 eV or more under their route's top. Hops in which atoms pass from site to site in a ring round the cell, or that take an antisite about half its width from the rest of the defect, were left out. Each relaxed hop was traced from end to end, in steps that move no atom by more than about 1 Å, so a short one may have no points but its ends and its top. No frequencies were calculated. Each energy is a single point on 19 k-points, with a search for lower electronic states, extrapolated from a smearing of 0.15 eV. There the program solves a few k-points and interpolates to the rest, and the search's trials take a coarser mesh. The other methods are such single points on r²SCAN's deciding structures, on 19 k-points, scaled to their own volume of TiSi2: PBEsol (480 eV, lengths × 0.996) and RPBE (480 eV, lengths × 1.0114). Lengths, charges and moments are r²SCAN's. A route is a chain of hops that carries Al on without end, at least partly along the named direction, and its migration barrier is its highest point over that defect's lowest form. A guest and its vacancy or extra atom travel together, within about half the cell's width, so routes on which they part are left out. Of the host's atoms only Si was sent from site to site, so forms and routes with antisites weren't sought, though any that turned up count. They could raise or lower the barrier. Each migration barrier counts from the lowest state in its own cell, so where the interface binds the mover it can have a higher one than the crystal and still carry more.", "known_errors": "In random cases without a gap, a second search, twice as hard and on another potential, changed the easiest direction's value by 0.03 eV on average (2% of the mean value), and by over 0.1 eV in 4 of 32, and the other direction's by 0.02 eV on average (1% of the mean value), and by over 0.1 eV in 3 of 32. In tests, mostly of metals' grain boundaries, a new search in a cell of about twice the area changed the easiest direction's value by 0.15 eV on average (8% of the mean value), and by over 0.1 eV in 7 of 12, and the other direction's by 0.13 eV on average (6% of the mean value), and by over 0.1 eV in 3 of 11. One ordered boundary or interface at 0 K isn't a real one, which is more disordered and has many routes. ", "lab_check": "This sort missed its lab check, of activation energies along wires' interfaces. Differences between liners or caps were off by 0.39 eV, or 128% of their measured size. Real liners and caps are often amorphous, and ours are crystals.", "clean_interface": {"method": "r²SCAN", "surface_cells_of_wire_and_partner": [7, 19], "angle_between_their_shortest_lattice_vectors_deg": 4.2, "wire_strain_percent": 0, "partner_principal_strains_percent": [-1.2, -1.8], "wire_thickness_A": 13.0, "partner_thickness_A": 11.1, "wire_atoms_in_a_full_layer": 21, "wire_atoms_added_at_the_interface": 0, "wires_outer_layers": [{"atoms": 21, "spacing_from_the_partners_first_layer_A": 2.35}], "pairs_across_the_interface": {"Si-N": {"shortest_A": 3.7}, "Si-Ta": {"shortest_A": 2.55, "within_3.37_A": {"pairs_per_nm2": 26.2, "mean_A": 2.8}}, "Ti-N": {"shortest_A": 3.95}, "Ti-Ta": {"shortest_A": 2.62, "within_3.96_A": {"pairs_per_nm2": 21.8, "mean_A": 3.23}}}, "work_of_separation_J_m2": 4.22, "work_of_parting_one_layer_within_the_wire_J_m2": 2.88, "found_by": "learned potentials' searches over translations and the number of the wire's formula units, with the lowest forms relaxed in r²SCAN. The orientation and termination were chosen, and the interface was kept sharp."}, "doubts": ["Some of these results are doubtful; see the notes after them."], "in_the_perfect_crystal": [{"defect": "Al in place of Si, with one Si vacancy", "searched": {"PET-MAD": {"starts": 48, "forms": 20, "paths": 64}, "r²SCAN": {"forms": 20, "paths": 9, "further_tops_looked_at": 4}}, "forms": [{"form": "A", "Al": {"neighbours_A": {"Si": [2.55, 2.55, 2.73, 2.74, 2.74, 3.14, 3.15, 3.16, 3.18], "Ti": [2.61, 2.61, 2.78, 2.78, 2.83]}, "next_atom_beyond_those_A": 4.19, "Voronoi_volume_A3": 14.3, "from_the_nearest_Si_site_A": 0.01, "Bader_charge_e": 0.98}, "emptiest_Si_site_before_it_was_emptied": {"neighbours_A": {"Si": [2.52, 2.52, 2.67, 2.79, 2.79, 3.19, 3.19, 3.19, 3.19], "Ti": [2.55, 2.55, 2.74, 2.74, 2.78]}, "next_atom_beyond_those_A": 4.18, "Voronoi_volume_A3": 13.9}, "nearest_atom_to_that_site_now_A": 2.52, "Al_to_that_A": 5.33, "over_the_lowest_form_eV": {"r²SCAN": 0.0}}, {"form": "B", "Al": {"neighbours_A": {"Si": [2.58, 2.67, 2.7, 2.76, 3.0, 3.06, 3.19, 3.21], "Ti": [2.62, 2.64, 2.78, 2.8, 2.81]}, "next_atom_beyond_those_A": 4.16, "Voronoi_volume_A3": 15.9, "from_the_nearest_Si_site_A": 0.06, "Bader_charge_e": 0.74}, "emptiest_Si_site_before_it_was_emptied": {"neighbours_A": {"Si": [2.52, 2.52, 2.67, 2.79, 2.79, 3.19, 3.19, 3.19, 3.19], "Ti": [2.55, 2.55, 2.74, 2.74, 2.78]}, "next_atom_beyond_those_A": 4.18, "Voronoi_volume_A3": 13.9}, "nearest_atom_to_that_site_now_A": 2.47, "Al_to_that_A": 2.47, "over_the_lowest_form_eV": {"r²SCAN": 0.01}}, {"form": "C", "Al": {"neighbours_A": {"Si": [2.55, 2.55, 2.72, 2.73, 2.75, 3.14, 3.15, 3.17, 3.17], "Ti": [2.6, 2.6, 2.78, 2.8, 2.82]}, "next_atom_beyond_those_A": 4.22, "Voronoi_volume_A3": 14.3, "from_the_nearest_Si_site_A": 0.04, "Bader_charge_e": 0.97}, "emptiest_Si_site_before_it_was_emptied": {"neighbours_A": {"Si": [2.52, 2.52, 2.67, 2.79, 2.79, 3.19, 3.19, 3.19, 3.19], "Ti": [2.55, 2.55, 2.74, 2.74, 2.78]}, "next_atom_beyond_those_A": 4.18, "Voronoi_volume_A3": 13.9}, "nearest_atom_to_that_site_now_A": 2.52, "Al_to_that_A": 4.72, "over_the_lowest_form_eV": {"r²SCAN": 0.04}}, {"form": "D", "Al": {"neighbours_A": {"Si": [2.55, 2.56, 2.72, 2.75, 2.76, 3.14, 3.16, 3.17, 3.17], "Ti": [2.6, 2.61, 2.79, 2.8, 2.81]}, "next_atom_beyond_those_A": 4.21, "Voronoi_volume_A3": 14.3, "from_the_nearest_Si_site_A": 0.04, "Bader_charge_e": 0.94}, "emptiest_Si_site_before_it_was_emptied": {"neighbours_A": {"Si": [2.52, 2.52, 2.67, 2.79, 2.79, 3.19, 3.19, 3.19, 3.19], "Ti": [2.55, 2.55, 2.74, 2.74, 2.78]}, "next_atom_beyond_those_A": 4.18, "Voronoi_volume_A3": 13.9}, "nearest_atom_to_that_site_now_A": 2.52, "Al_to_that_A": 5.41, "over_the_lowest_form_eV": {"r²SCAN": 0.05}}, {"form": "E", "Al": {"neighbours_A": {"Si": [2.55, 2.55, 2.73, 2.76, 2.76, 3.14, 3.14, 3.17, 3.17], "Ti": [2.61, 2.61, 2.79, 2.79, 2.79]}, "next_atom_beyond_those_A": 4.21, "Voronoi_volume_A3": 14.3, "from_the_nearest_Si_site_A": 0.03, "Bader_charge_e": 0.9}, "emptiest_Si_site_before_it_was_emptied": {"neighbours_A": {"Si": [2.52, 2.52, 2.67, 2.79, 2.79, 3.19, 3.19, 3.19, 3.19], "Ti": [2.55, 2.55, 2.74, 2.74, 2.78]}, "next_atom_beyond_those_A": 4.18, "Voronoi_volume_A3": 13.9}, "nearest_atom_to_that_site_now_A": 2.52, "Al_to_that_A": 4.78, "over_the_lowest_form_eV": {"r²SCAN": 0.09}}], "main_hops": [{"hop": 1, "between_forms": ["B", "B"], "atoms_that_move_A": [["Al", 2.42]], "Al_at_the_top": {"neighbours_A": {"Ti": [2.53, 2.54], "Si": [2.63, 2.63, 2.64, 2.64]}, "next_atom_beyond_those_A": 3.27, "Voronoi_volume_A3": 17.7, "Bader_charge_e": 0.8}, "top_over_its_two_ends_eV": {"r²SCAN": [0.54, 0.54]}, "top_over_the_lowest_form_eV": {"r²SCAN": 0.55}}, {"hop": 2, "between_forms": ["E", "one that isn't listed"], "atoms_that_move_A": [["Si", 2.69]], "Si_at_the_top": {"neighbours_A": {"Si": [2.3, 2.42], "Ti": [2.5, 2.52, 2.55, 2.69]}, "next_atom_beyond_those_A": 3.19, "Voronoi_volume_A3": 16.8, "Bader_charge_e": -0.77}, "top_over_the_lowest_form_eV": {"r²SCAN": 0.73}}, {"hop": 3, "between_forms": ["C", "D"], "atoms_that_move_A": [["Si", 2.56]], "Si_at_the_top": {"neighbours_A": {"Ti": [2.44, 2.45], "Si": [2.6, 2.62, 2.68, 2.71]}, "next_atom_beyond_those_A": 3.19, "Voronoi_volume_A3": 17.5, "Bader_charge_e": -0.51}, "top_over_its_two_ends_eV": {"r²SCAN": [0.73, 0.72]}, "top_over_the_lowest_form_eV": {"r²SCAN": 0.77}}], "lowest_route_in_any_direction": {"hops_in_a_repeat": 36, "repeat_A": 4.75, "highest_hop": 3, "migration_barrier_eV": {"r²SCAN": 0.77, "PBEsol": 0.8, "RPBE": 0.71}}}], "at_the_interface": [{"defect": "Al in place of Si, with one Si vacancy", "searched": {"PET-MAD": {"starts": 292, "forms": 350, "paths": 452}, "r²SCAN": {"forms": 69, "paths": 5, "further_tops_looked_at": 18}}, "forms": [{"form": "A", "Al": {"height_A": -1.11, "neighbours_A": {"Si": [2.45, 2.54, 2.66, 2.86, 2.93], "Ta": [2.7, 2.95, 3.02], "Ti": [2.75, 2.97]}, "next_atom_beyond_those_A": 3.19, "Voronoi_volume_A3": 15.9, "from_the_nearest_Si_site_A": 1.47, "Bader_charge_e": 1.32, "moment_muB": -0.0}, "emptiest_Si_site_before_it_was_emptied": {"height_A": -3.32, "neighbours_A": {"Si": [2.53, 2.54, 2.65, 2.79, 2.84], "Ti": [2.55, 2.57, 2.69, 2.74, 2.79]}, "next_atom_beyond_those_A": 3.18, "Voronoi_volume_A3": 14.1}, "nearest_atom_to_that_site_now_A": 1.49, "Al_to_that_A": 5.61, "host_atoms_well_off_their_sites": 6, "over_the_lowest_form_eV": {"r²SCAN": 0.0}}, {"form": "B", "Al": {"height_A": -1.17, "neighbours_A": {"Ti": [2.61, 2.66, 3.02], "Si": [2.62, 2.62, 2.74, 2.95, 2.96, 3.19], "Ta": [2.83, 2.88, 2.94]}, "next_atom_beyond_those_A": 3.41, "Voronoi_volume_A3": 15.9, "from_the_nearest_Si_site_A": 1.22, "Bader_charge_e": 0.89, "moment_muB": -0.0}, "emptiest_Si_site_before_it_was_emptied": {"height_A": -1.49, "neighbours_A": {"Si": [2.37, 2.63, 2.67, 2.97, 2.98, 3.11], "Ti": [2.42, 2.7, 2.7, 2.7], "Ta": [2.55]}, "next_atom_beyond_those_A": 3.83, "Voronoi_volume_A3": 14.1}, "nearest_atom_to_that_site_now_A": 1.77, "Al_to_that_A": 1.77, "host_atoms_well_off_their_sites": 3, "over_the_lowest_form_eV": {"r²SCAN": 0.01}}], "main_hops": [], "lowest_route_along_[110]": "None was finished.", "lowest_route_along_the_normal_to_[110]": "None was finished."}], "no_result": "These searches give no migration barrier along the interface.", "notes_on_the_results": {"doubts": ["For Al in place of Si, with one Si vacancy, at the interface: in r²SCAN, the cell without the defect is magnetic, which may be an artefact."]}, "run_times": ["search for forms and paths on the learned potential PET-MAD (258 atoms): 14,590 s on 16 vCPUs (AMD EPYC 9755).", "r²SCAN relaxations of forms, paths and saddles in the DFT code, 24 runs (258 atoms): 17 to 550 s each on one H100.", "force constants on the learned potential PET-MAD, from which DFT's optimiser starts, 19 runs (258 atoms): 145 to 701 s each on 8 vCPUs (AMD EPYC 9755).", "search for forms and paths on the learned potential PET-MAD, 17 runs (95 to 258 atoms): 2 to 6,071 s each on 8 vCPUs (AMD EPYC, AMD EPYC 9755).", "r²SCAN single point, with a search for lower electronic states, in the DFT code, 2 runs (258 atoms): 163 to 179 s each on one H100.", "PBEsol stresses of the perfect crystal, for its lattice, in the DFT code (6 atoms): 76 s on 16 vCPUs (AMD EPYC).", "PBEsol single point, with a search for lower electronic states, in the DFT code, 2 runs (258 atoms): 54 to 59 s each on one H100.", "RPBE stresses of the perfect crystal, for its lattice, in the DFT code (6 atoms): 59 s on 16 vCPUs (AMD EPYC).", "RPBE single point, with a search for lower electronic states, in the DFT code, 2 runs (258 atoms): 70 s each on one H100.", "r²SCAN single point, with a search for lower electronic states, in the DFT code (259 atoms): 185 s on one H200.", "PBEsol single point, with a search for lower electronic states, in the DFT code (259 atoms): 52 s on one H200.", "RPBE single point, with a search for lower electronic states, in the DFT code (259 atoms): 74 s on one H200.", "r²SCAN relaxations of forms, paths and saddles in the DFT code, 21 runs (95 atoms): 344 to 745 s each on 8 vCPUs (AMD EPYC 9755).", "r²SCAN single point, with a search for lower electronic states, in the DFT code, 9 runs (95 to 96 atoms): 461 to 849 s each on 8 vCPUs (AMD EPYC, AMD EPYC 9755).", "PBEsol single point, with a search for lower electronic states, in the DFT code, 5 runs (95 to 96 atoms): 241 to 388 s each on 8 vCPUs (AMD EPYC, AMD EPYC 9755).", "RPBE single point, with a search for lower electronic states, in the DFT code, 5 runs (95 to 96 atoms): 206 to 444 s each on 8 vCPUs (AMD EPYC, AMD EPYC 9755)."]}